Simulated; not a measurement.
{"formula": "C10H9O3N2Cl·H2O", "space_group": "P1", "property": "orbital make-up of the electronic states", "method": {"name": "r²SCAN+rVV10, with Löwdin's projections of the states", "program": "our DFT code", "known_error": "In our tests on 61 crystals, our DFT code and VASP agreed within 0.05 eV on a centre and 1 point on a share nine times in ten, but another choice of orbitals often changes a share by 10 to 60% of itself, and typically moves a centre by 0.1 eV, or by 0.3 for an early metal's d and 0.7 for a metal's p."}, "notes": ["Our DFT code projects the states on free atoms' orbitals, made orthogonal by Löwdin's method, and our own script averages over energy, so counts and shares are approximate.", "A shell's centre is the mean energy of the middle 80% of its filled states, over all its element's atoms, and its marks are the means around their 10% and 90% points. Its count includes its share of the bonds, so a formally empty shell has one too.", "Energies are from the valence-band top, and states are counted down to −12 eV. A shell may have gaps between its marks, so its centre is a mean and needn't be a level. Weight in a distant band can pull a mark far out, and the centre too.", "The shares of the highest filled and the lowest empty state are means over any states that are degenerate with them. Those within 0.3 eV can differ, since a flatter band nearby can outweigh that state.", "The rest of the states lies in shells that aren't named, such as most elements' outer s, or in no orbital, as between the atoms.", "The remaining notes are on the crystal's structure and ground state.", "In a crystal of molecules, the gap in r²SCAN+rVV10 was typically 35 to 45% narrower than by G₀W₀ in our tests."], "caution": "Some of these results are doubtful; see the notes after them.", "structure": {"cell": {"a": 6.519, "b": 6.813, "c": 6.961, "alpha": 74.84, "beta": 81.81, "gamma": 61.64}, "sites": [["C", "1a", 0, 0, 0], ["C", "1a", 0.0094, 0.3719, 0.3891], ["C", "1a", 0.0858, 0.3786, 0.8687], ["C", "1a", 0.2097, 0.9764, 0.9059], ["C", "1a", 0.2548, 0.1648, 0.8383], ["C", "1a", 0.4846, 0.1237, 0.7422], ["C", "1a", 0.585, 0.6821, 0.4061], ["C", "1a", 0.7624, 0.4385, 0.458], ["C", "1a", 0.8337, 0.2155, 0.0265], ["C", "1a", 0.8746, 0.4049, 0.9618], ["H", "1a", 0.0366, 0.7355, 0.4407], ["H", "1a", 0.0862, 0.0455, 0.4485], ["H", "1a", 0.1166, 0.527, 0.8232], ["H", "1a", 0.3413, 0.8104, 0.8831], ["H", "1a", 0.3751, 0.472, 0.6105], ["H", "1a", 0.44, 0.6993, 0.3294], ["H", "1a", 0.5127, 0.7511, 0.5393], ["H", "1a", 0.6593, 0.7872, 0.3101], ["H", "1a", 0.7439, 0.5718, 0.9829], ["H", "1a", 0.9078, 0.872, 0.6064], ["H", "1a", 0.9658, 0.8539, 0.0524], ["O", "1a", 0.0561, 0.8137, 0.531], ["O", "1a", 0.0771, 0.5175, 0.3247], ["O", "1a", 0.155, 0.1552, 0.3986], ["O", "1a", 0.6461, 0.9293, 0.7542], ["N", "1a", 0.513, 0.3118, 0.6384], ["N", "1a", 0.727, 0.2713, 0.5628], ["Cl", "1a", 0.5694, 0.2511, 0.1428]], "relaxed_in": "r²SCAN+rVV10", "starting_structure": "a measured one from the Crystallography Open Database"}, "values": {"filled_shells": {"C 2p": {"electrons_per_atom": 2.6, "centre_eV": -4.7, "lower_mark_eV": -9.2, "upper_mark_eV": -0.7}, "H 1s": {"electrons_per_atom": 0.6, "centre_eV": -5.76, "lower_mark_eV": -9.9, "upper_mark_eV": -2.8}, "O 2p": {"electrons_per_atom": 4.8, "centre_eV": -3.54, "lower_mark_eV": -8.0, "upper_mark_eV": -0.8}, "N 2p": {"electrons_per_atom": 3.4, "centre_eV": -5.02, "lower_mark_eV": -10.1, "upper_mark_eV": -0.5}, "Cl 3p": {"electrons_per_atom": 5.0, "centre_eV": -2.68, "lower_mark_eV": -6.1, "upper_mark_eV": -0.8}}, "shares_within_0.3_eV_of_the_valence_band_top_percent": {"C 2p": 53, "N 2p": 18, "Cl 3p": 18, "O 2p": 8, "H 1s": 2, "the rest": 1}, "shares_within_0.3_eV_of_the_conduction_band_bottom_percent": {"C 2p": 58, "O 2p": 19, "N 2p": 15, "H 1s": 3, "Cl 3p": 1, "the rest": 4}, "shares_of_the_highest_filled_state_percent": {"C 2p": 65, "Cl 3p": 26, "O 2p": 5, "N 2p": 2, "the rest": 1}, "shares_of_the_lowest_empty_state_percent": {"C 2p": 58, "O 2p": 20, "N 2p": 15, "H 1s": 3, "Cl 3p": 1, "the rest": 4}}, "ground_state": {"method": "r²SCAN+rVV10", "program": "our DFT code", "energy_above_hull_meV_per_atom": 255, "magnetic_order": "none"}, "notes_on_the_results": {"notes": ["What a shell has below the lowest energy that is counted, as in the 2s bands of N, O and F, is left out, so its count can be short. That limit may run through a band here, so the marks and centres of N 2p may depend on it.", "The remaining notes are on the crystal's structure and ground state.", "Its volume ends 5% smaller than in the measured structure from which it began. The calculation leaves out thermal and zero-point expansion."]}, "run_times": {"this_property": ["Our DFT code, r²SCAN+rVV10 single point with density of states (28 atoms, 100 k-points, 900-point k-mesh for the density of states): 1.9 min on 16 vCPUs (AMD EPYC)."]}}